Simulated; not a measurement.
{"subject": "In₂O₃ with Ge on 6.25% of the In sites (1.9×10²¹ cm⁻³)", "series": ["Dopants on 6.25% of the In sites of In₂O₃ (1.9×10²¹ cm⁻³)", "Ge on In in In₂O₃"], "host": {"name": "In₂O₃", "space_group": "Ia-3", "conventional_vectors_ang": {"a": [0.0, 0.0, -10.157], "b": [0.0, 10.157, 0.0], "c": [10.157, 0.0, 0.0]}, "about": "Its lattice was relaxed beforehand in our DFT code, with r²SCAN.", "conduction_edge_at": "Γ", "valence_edge_at": "0.19 of the way from Γ to H"}, "cell": {"about": "One neutral dopant in a periodic cell with the undoped lattice, so the dopants form an ordered array, all of them substitutional, with no pairs, clusters or compensating defects. It doesn't show whether so much can be dissolved, or how much of it would be active in a real sample. In particular, one neutral dopant can't form a negative DX centre by taking another's electron.", "formula": "In15O24Ge", "nearest_dopants_apart_ang": 8.8, "vectors_ang": [[-5.078, 5.078, 5.078], [5.078, -5.078, 5.078], [5.078, 5.078, -5.078]]}, "structure": {"method": "r²SCAN in VASP 6.6.1 (our patched build), on a k-mesh of 3×3×3, through Γ, with our own optimiser. PBEsol first relaxed 12 starts with no symmetry in a cell of 80 atoms: the dopant on each of the 2 distinct sites, and on the best one or two, with its neighbours moved out or in, with a bond broken in either of two ways, and shaken. r²SCAN then relaxed the lowest few there, each with the symmetry that it nearly had, and the best once more with no symmetry and a bond stretched. The lowest, and up to three others that might be lower at this concentration, were then relaxed in this cell. A form with less symmetry is taken only if it's lower by about 0.03 eV. In r²SCAN, a dopant whose valence differs from the replaced atom's began with a moment, and unless one is given lost it, or was lower without it. A hybrid's own relaxation, which wasn't run, might trap a carrier that this leaves free.", "site": "In 8b, beside 6 O", "point_group": "-3", "keeps_the_site's_symmetry": true, "dopant's_move_ang": 0.0, "bonds_ang": ["O 1.961", "O 1.961", "O 1.961", "O 1.961", "O 1.961", "O 1.961"], "the_replaced_atom's_bonds_ang": ["O 2.183", "O 2.183", "O 2.183", "O 2.183", "O 2.183", "O 2.183"], "atoms_near_the_dopant_ang": ["Ge 0.000 0.000 0.000", "O 0.801 -1.278 -1.253", "O -0.801 1.278 1.253", "O -1.253 0.801 -1.278", "O 1.253 -0.801 1.278", "O -1.278 -1.253 0.801", "O 1.278 1.253 -0.801", "In 2.171 0.048 -2.512", "In -2.171 -0.048 2.512", "In -2.512 2.171 0.048", "In 2.512 -2.171 -0.048", "In 0.048 -2.512 2.171", "In -0.048 2.512 -2.171", "In 2.862 0.011 2.511", "In -2.862 -0.011 -2.511", "In 2.511 2.862 0.011", "In -2.511 -2.862 -0.011", "In 0.011 2.511 2.862", "In -0.011 -2.511 -2.862", "O -0.956 -3.682 -1.358", "O 0.956 3.682 1.358", "O -1.358 -0.956 -3.682", "O 1.358 0.956 3.682", "O -3.682 -1.358 -0.956", "O 3.682 1.358 0.956", "O 0.967 1.445 -3.700", "O -0.967 -1.445 3.700", "O -3.700 0.967 1.445", "O 3.700 -0.967 -1.445", "O 1.445 -3.700 0.967", "O -1.445 3.700 -0.967"], "other_forms": [{"energy_over_it_eV": 0.23, "site": "In 24d, beside 6 O", "point_group": "2", "keeps_the_site's_symmetry": true, "dopant's_move_ang": 0.03, "bonds_ang": ["O 1.912", "O 1.912", "O 1.946", "O 1.946", "O 2.105", "O 2.105"]}], "notes": ["Another site or form lies close, and the other methods might prefer it."]}, "lattice_strain": {"method": "r²SCAN in VASP 6.6.1 (our patched build): the doped cell's stress, less the undoped cell's and corrected for the plane waves' cutoff and the forces left on its atoms, over the host's stiffness. This is the strain that would free the cell, to first order, averaged over the dopant's orientations. It includes the free carriers' own effect. The bands below are at the undoped lattice, and the gap's further change is the undoped host's under this strain, in r²SCAN.", "known_error": "Against measured lattices, for 17 dopants in Si, Ge, diamond, GaAs, GaSb and two oxides, the median error in the strain over the dopants' density was 0.25 Å³, or 9%, with every sign right, which passed our check. In those oxides, Nb's in SrTiO₃ was 1% too large, and Sn's in In₂O₃ 37% too small. It has no layered host.", "mean_linear_strain_percent": -0.353, "linear_strain_over_the_dopants'_density_ang3": -1.85, "gap's_further_change_eV": 0.06}, "bands": {"method": "Each method is a self-consistent run in VASP 6.6.1 (our patched build) on the structure above, with a Gaussian smearing of 0.08 eV and no spin–orbit coupling. Our own script unfolds its orbitals by projecting them on the host's Bloch states. A doped cell's band edge is where most of the weight of the host's edge state has gone, so the dopant's own states may lie in the gap beyond it. Where the dopant splits degenerate states, an edge or valley is the mean of those that fold onto one k-point of the cell. Changes are from the same cell with no dopant, and an edge's own shift is against the mean potential at the cores of the host's atoms beyond the dopant's neighbours. A share on an atom is that of the weight within all the atoms' spheres. Carriers count as free where over half of their orbital (or 35%, if that gives a whole number of them) lies on the host's few states nearest the edge, or nearly all on its nearest dozen, and the edge itself holds some. Two filled orbitals that share one such state evenly count as one. The plane waves reach 430 eV, with the PAW files Ge_d_GW, In_d_GW and O_GW. The undoped host's Fermi surface for that many carriers comes from fine k-meshes of its primitive cell, in the same method, at 0 K, and gives the rigid bands' values. The unfolded band's shift and slope at one pair of k-points then give the values with the dopant, and those with the same carriers in a uniform background in its place. Those points lie away from the array's Bragg planes, on HSE06's surface for the nearest of 0.5, 1, 2 or 3 carriers in the cell. An ordered array also slows an orbital just by mixing in the host's states that it folds nearby, as a random alloy wouldn't. So the slope is divided by that which the same mixture of up to 14 of the nearest would have in the rigid bands. The Fermi level and the edges keep the array's repulsion between those states, except among nearly level ones, whose mean is taken. The optical mass is ne²/ε₀ωp², with ωp unscreened, so a measured plasma edge lies lower by about √ε∞. It has no enhancement by phonons. None of these functionals has the carriers' dynamical screening, which narrows a real doped crystal's gap, and only the hybrid has part of their exchange. The absorption edge is the lowest vertical transition that the carriers don't block, whether or not it's allowed, with no excitons or band tails. The band that holds no carriers is taken to shift as its edge does.", "known_error": "The masses missed our check against measured plasma energies: for 10 pairs of host and dopant, HSE06's median error was 32%, and the meta-GGAs' 19 to 34%. In HSE06, Mo in In₂O₃ got no mass, and counts as a miss. P in Ge was within 1%, Sn in In₂O₃ about 10% too light, C in GaAs 45% too heavy, and Nb in SrTiO₃ 65% too light. Two labs' masses for Al in ZnO themselves differ by a factor of 1.8. The rise of the absorption edge, or of the Fermi level over the valence edge, missed our check: for 10 donors in oxides and GaN, HSE06's was always above the measured one, by a median of 0.24 eV, or 82%, and the meta-GGAs' by 0.23 to 0.29 eV. It had the right order in 39 of the 41 pairs of one lab's samples that differ by over 0.05 eV. The gap's narrowing by carriers missed our check: for Si in β-Ga₂O₃ and Zn in GaAs, HSE06 gave only about 12% of that inferred from measurements, and the meta-GGAs about 5%. In our tests on F in ZnO and Al in Si, a cutoff of 620 eV with finer grids moved the meta-GGAs' change of gap, Fermi level and mass by at most 1%. For Al in 54 atoms of Si, a finer k-mesh moved HSE06's by 3%, 1% and under 1%. The array's shape matters. For 147 dopants in two shapes of cell, scaled to one concentration, r²SCAN's change of gap differed by a median of 0.012 eV (28% of it), and for one in ten by over 0.04 eV, or more than its own size. Between two shapes of cell, for 120 donors and acceptors in r²SCAN, the dopant's effect on the Fermi level differed by a median of 0.006 eV (2% of its depth), and for one in ten by over 0.04 eV (9%). Its effect on the mass differed by under 4% of the mass for nine in ten.", "HSE06, a screened hybrid": {"k_mesh": "2×2×2, shifted off Γ", "spin": "It was run without spin.", "outcome": "Each dopant gives 1 free electron to the host's conduction band, or 1.9×10²¹ cm⁻³.", "undoped_gap_eV": 2.587, "gap_change_eV": -0.318, "conduction_edge": {"shift_eV": -0.356, "weight_kept_percent": 96, "on_the_dopant_percent": 4.4}, "valence_edge": {"shift_eV": -0.038, "weight_kept_percent": 89, "on_the_dopant_percent": 0.2, "split_between": [{"shift_eV": -0.084, "weight_percent": 15}, {"shift_eV": -0.017, "weight_percent": 71}]}, "free_electrons": {"with_the_dopant": {"fermi_level_above_the_conduction_edge_eV": 1.786, "fermi_level_above_the_valence_edge_eV": 4.055, "absorption_edge's_rise_eV": 1.489, "optical_mass_in_electron_masses": 0.429, "unscreened_plasma_energy_eV": 2.48}, "undoped_in_a_uniform_background": {"gap_change_eV": -0.203, "fermi_level_above_the_conduction_edge_eV": 1.774, "absorption_edge's_rise_eV": 1.592, "optical_mass_in_electron_masses": 0.427, "unscreened_plasma_energy_eV": 2.48}, "undoped_with_rigid_bands": {"fermi_level_above_the_conduction_edge_eV": 1.708, "absorption_edge's_rise_eV": 1.73, "optical_mass_in_electron_masses": 0.44, "unscreened_plasma_energy_eV": 2.45, "states_at_the_fermi_level_per_eV_cm3": 2.3e+21}}, "band_at_the_fermi_surface": {"slope_over_the_undoped_band's": 1.03, "with_only_the_seven_nearest_put_down_to_the_array": 1.02, "with_the_array's_own_slowing": 1.02, "weight_kept_percent": 96, "on_the_dopant_percent": 3.7, "mostly_in_its_shell": "s", "on_the_replaced_atom_when_undoped_percent": 3.4}}, "r²SCAN, a meta-GGA": {"k_mesh": "5×5×5, through Γ", "spin": "It was run without spin.", "outcome": "Each dopant gives 1 free electron to the host's conduction band, or 1.9×10²¹ cm⁻³.", "undoped_gap_eV": 1.647, "gap_change_eV": -0.156, "conduction_edge": {"shift_eV": -0.197, "weight_kept_percent": 96, "on_the_dopant_percent": 3.9}, "valence_edge": {"shift_eV": -0.041, "weight_kept_percent": 89, "on_the_dopant_percent": 0.2}, "free_electrons": {"with_the_dopant": {"fermi_level_above_the_conduction_edge_eV": 1.714, "fermi_level_above_the_valence_edge_eV": 3.205, "absorption_edge's_rise_eV": 1.579, "optical_mass_in_electron_masses": 0.464, "unscreened_plasma_energy_eV": 2.38}, "undoped_in_a_uniform_background": {"gap_change_eV": -0.041, "fermi_level_above_the_conduction_edge_eV": 1.702, "absorption_edge's_rise_eV": 1.682, "optical_mass_in_electron_masses": 0.462, "unscreened_plasma_energy_eV": 2.39}, "undoped_with_rigid_bands": {"fermi_level_above_the_conduction_edge_eV": 1.691, "absorption_edge's_rise_eV": 1.713, "optical_mass_in_electron_masses": 0.462, "unscreened_plasma_energy_eV": 2.39, "states_at_the_fermi_level_per_eV_cm3": 2.4e+21}, "rigid_bands'_change_with_spin_orbit_coupling": {"fermi_level's_depth_eV": -0.002, "optical_mass_percent": 0}}, "band_at_the_fermi_surface": {"slope_over_the_undoped_band's": 1.0, "with_only_the_seven_nearest_put_down_to_the_array": 1.0, "with_the_array's_own_slowing": 0.99, "weight_kept_percent": 95, "on_the_dopant_percent": 3.4, "mostly_in_its_shell": "s", "on_the_replaced_atom_when_undoped_percent": 3.5}}, "TASK, a meta-GGA made for band gaps": {"k_mesh": "5×5×5, through Γ", "spin": "It was run without spin.", "outcome": "Each dopant gives 1 free electron to the host's conduction band, or 1.9×10²¹ cm⁻³.", "undoped_gap_eV": 2.665, "gap_change_eV": -0.224, "conduction_edge": {"shift_eV": -0.266, "weight_kept_percent": 96, "on_the_dopant_percent": 4.6}, "valence_edge": {"shift_eV": -0.042, "weight_kept_percent": 89, "on_the_dopant_percent": 0.2, "split_between": [{"shift_eV": -0.08, "weight_percent": 14}, {"shift_eV": -0.02, "weight_percent": 71}]}, "free_electrons": {"with_the_dopant": {"fermi_level_above_the_conduction_edge_eV": 1.618, "fermi_level_above_the_valence_edge_eV": 4.059, "absorption_edge's_rise_eV": 1.419, "optical_mass_in_electron_masses": 0.46, "unscreened_plasma_energy_eV": 2.39}, "undoped_in_a_uniform_background": {"gap_change_eV": -0.098, "fermi_level_above_the_conduction_edge_eV": 1.611, "absorption_edge's_rise_eV": 1.538, "optical_mass_in_electron_masses": 0.458, "unscreened_plasma_energy_eV": 2.4}, "undoped_with_rigid_bands": {"fermi_level_above_the_conduction_edge_eV": 1.593, "absorption_edge's_rise_eV": 1.618, "optical_mass_in_electron_masses": 0.46, "unscreened_plasma_energy_eV": 2.39, "states_at_the_fermi_level_per_eV_cm3": 2.4e+21}}, "band_at_the_fermi_surface": {"slope_over_the_undoped_band's": 1.0, "with_only_the_seven_nearest_put_down_to_the_array": 1.0, "with_the_array's_own_slowing": 1.0, "weight_kept_percent": 95, "on_the_dopant_percent": 4.2, "mostly_in_its_shell": "s", "on_the_replaced_atom_when_undoped_percent": 3.4}}, "LAK, a meta-GGA made for gaps and bonding": {"k_mesh": "5×5×5, through Γ", "spin": "It was run without spin.", "outcome": "Each dopant gives 1 free electron to the host's conduction band, or 1.9×10²¹ cm⁻³.", "undoped_gap_eV": 1.915, "gap_change_eV": -0.146, "conduction_edge": {"shift_eV": -0.184, "weight_kept_percent": 96, "on_the_dopant_percent": 4.0}, "valence_edge": {"shift_eV": -0.038, "weight_kept_percent": 89, "on_the_dopant_percent": 0.2}, "free_electrons": {"with_the_dopant": {"fermi_level_above_the_conduction_edge_eV": 1.673, "fermi_level_above_the_valence_edge_eV": 3.442, "absorption_edge's_rise_eV": 1.547, "optical_mass_in_electron_masses": 0.463, "unscreened_plasma_energy_eV": 2.38}, "undoped_in_a_uniform_background": {"gap_change_eV": -0.014, "fermi_level_above_the_conduction_edge_eV": 1.66, "absorption_edge's_rise_eV": 1.665, "optical_mass_in_electron_masses": 0.461, "unscreened_plasma_energy_eV": 2.39}, "undoped_with_rigid_bands": {"fermi_level_above_the_conduction_edge_eV": 1.654, "absorption_edge's_rise_eV": 1.674, "optical_mass_in_electron_masses": 0.462, "unscreened_plasma_energy_eV": 2.39, "states_at_the_fermi_level_per_eV_cm3": 2.4e+21}}, "band_at_the_fermi_surface": {"slope_over_the_undoped_band's": 1.0, "with_only_the_seven_nearest_put_down_to_the_array": 1.0, "with_the_array's_own_slowing": 0.99, "weight_kept_percent": 95, "on_the_dopant_percent": 3.4, "mostly_in_its_shell": "s", "on_the_replaced_atom_when_undoped_percent": 3.5}}, "agreement": "The methods agree on the number of free carriers. At the undoped lattice the gap narrows in HSE06, r²SCAN, TASK and LAK. Against the rigid bands', the optical mass changes by no more than 8% in HSE06, r²SCAN, TASK and LAK."}, "run_times": ["PBEsol relaxation of a doped cell in VASP, 12 runs (80 atoms): 252 to 1,372 s each on 8 vCPUs (AMD EPYC, Intel Xeon).", "r²SCAN relaxation of a doped cell in VASP, 5 runs (80 atoms): 1,978 to 9,671 s each on 32 vCPUs (AMD EPYC, Intel Xeon).", "r²SCAN relaxation of a doped cell in VASP, 2 runs (40 atoms): 1,108 to 1,848 s each on 16 vCPUs (AMD EPYC).", "r²SCAN bands of the doped cell in VASP (40 atoms): 1,545 s on 16 vCPUs (AMD EPYC).", "r²SCAN stress of the doped cell in VASP (40 atoms): 999 s on 16 vCPUs (AMD EPYC).", "r²SCAN stress of the undoped cell in VASP (40 atoms): 1,062 s on 16 vCPUs (AMD EPYC).", "r²SCAN bands of the undoped cell in VASP (40 atoms): 1,130 s on 16 vCPUs (AMD EPYC).", "r²SCAN bands of the undoped cell with carriers in a uniform background in VASP (40 atoms): 519 s on 16 vCPUs (AMD EPYC).", "TASK bands of the doped cell in VASP (40 atoms): 1,596 s on 16 vCPUs (AMD EPYC).", "TASK bands of the undoped cell in VASP (40 atoms): 788 s on 16 vCPUs (AMD EPYC).", "TASK bands of the undoped cell with carriers in a uniform background in VASP (40 atoms): 1,267 s on 16 vCPUs (Intel Xeon).", "LAK bands of the doped cell in VASP (40 atoms): 1,295 s on 16 vCPUs (AMD EPYC).", "LAK bands of the undoped cell in VASP (40 atoms): 787 s on 16 vCPUs (AMD EPYC).", "LAK bands of the undoped cell with carriers in a uniform background in VASP (40 atoms): 1,095 s on 16 vCPUs (AMD EPYC).", "HSE06 bands of the doped cell in VASP (40 atoms): 1,290 s on 32 vCPUs (Intel Xeon).", "HSE06 bands of the undoped cell in VASP (40 atoms): 1,181 s on 32 vCPUs (AMD EPYC).", "HSE06 bands of the undoped cell with carriers in a uniform background in VASP (40 atoms): 1,150 s on 32 vCPUs (AMD EPYC)."]}